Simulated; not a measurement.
{"material": "amorphous Al₀.₉Mg₀.₁O₁.₄₅ on InP", "family": "amorphous insulators on silicon, germanium and other cubic channels", "design": {"channel": "InP", "host": "Al", "guest": "Mg", "share": 0.1, "nitrogen": 0}, "what": "one periodic stack of amorphous Al₀.₉Mg₀.₁O₁.₄₅ and InP(001), with two interfaces", "formula": "Al64In48Mg7O115P40", "method": "A stack is periodic, with two abrupt interfaces on InP(001), and has no native oxide, interlayer, hydrogen or fixed charge. Both of the channel's faces end in In. The insulator has just enough extra anions to take the electrons of the faces' cut bonds. The insulator was melted and quenched between the faces by the learned potential PET-MAD, with every mass set to 25 u, under restraints that keep the channel whole, its back bonds free of anions, the anions apart and the film unpolarised. Then r²SCAN relaxed it for up to about eight steps at one k-point, with the channel's inner planes held, and lined up the two sides by the potentials at their atoms. The insulator's edges are medians over 6 cells of the glass alone, which PET-MAD quenched and r²SCAN relaxed. They are from PBE0 with 1/ε∞ of exact exchange, in one snapshot of PET-MAD's zero-point and 300 K vibrations. The channel's edges are HSE06's at r²SCAN's lattice, with the valence edge raised as spin–orbit coupling raises r²SCAN's. The code is our DFT code, but for the channel's lattice and spin–orbit shift and the glass's ε∞, which are VASP's.", "check_against_measurements": {"summary": "This method failed its check, against internal photoemission from one group on 12 channels and photoemission from seven groups on silicon. Between channels, a change in the insulator's conduction edge over the channel's valence edge was 0.68 eV off (root mean square), where 0.5 was allowed and predicting no change gives 0.70. A change of insulator was 0.69 eV off for electrons, against 0.64, and 0.87 for holes, against 0.92. Without silica, both were about twice as far off as predicting no change. Against internal photoemission, the conduction edges of insulators other than silica lay 0.5 eV too low on silicon, on average, and 0.5 eV too high on germanium. Barriers for holes were 0.7 eV too high on average, and Al₂O₃'s and HfO₂'s on silicon 0.9 to 2.3 eV too high. Nine of the alloy channels weren't compared, SiGe among them. The channel's gap, which the barrier for electrons subtracts, is unchecked, as are the density, the permittivity and the bonds.", "properties": {}}, "caveats": ["The potential feels no long-range field, and it sets where the ions near the interface end up, and so the interface's dipole. Melting eight pairs again in r²SCAN moved their mean barriers by up to 0.7 eV, and the standard errors leave that out.", "A stack has a gap if r²SCAN gives it over 0.3 eV at its one k-point. The others are averaged in, and the mean is unsound if they are the majority.", "By our own rule, a cell is partly crystallised if its cations' strongest Bragg peak is over half a perfect crystal's. Glassy ones have 0.15 to 0.4 of it, and some lie between.", "The hybrid's gaps of these glasses can miss those of real films by about 2 eV either way. Silica's is 9.9 eV against a measured 8.9 (Afanas'ev and Stesmans, 2000)."], "against_photoemission": "This very pair wasn't compared. In the check's Al₂O₃ on InP, the insulator's conduction edge over the channel's valence edge is within 0.1 eV of one group's measured value, and the barrier for holes is 1.08 eV above what follows from that group's gap of the insulator. This design may miss by another amount.", "this_stack": {"electron_barrier_ev": 2.47, "hole_barrier_ev": 3.284, "r2scan_gap_at_one_k_point_ev": 1.712}, "mean_of_all_stacks": {"electron_barrier_ev": 2.749, "hole_barrier_ev": 3.005, "percent_with_a_gap": 90.0}, "partly_crystallised": false, "strongest_bragg_peak_of_the_cations": 0.196, "mean_atom_of_the_channel_faces": {"bonds_to_insulator_anions": 2.25, "bonds_to_insulator_cations": 0.438, "bonds_along_the_face": 0.0, "share_with_under_four_bonds": 0.062}, "largest_force_left_ev_angstrom": 0.084, "quench_ps": 13.8, "structure_from_learned_potential": {"lattice_angstrom": [[11.81, 0.0, 0.0], [0.0, 11.81, 0.0], [0.0, 0.0, 32.625]], "sites_fractional": [["In", 0.0058, 0.9966, 0.4414], ["In", 0.2401, 0.2603, 0.4556], ["In", 0.0103, 0.5197, 0.4448], ["In", 0.252, 0.7202, 0.4578], ["In", 0.5366, 0.0455, 0.4606], ["In", 0.7912, 0.2634, 0.4773], ["In", 0.5039, 0.5104, 0.4536], ["In", 0.7267, 0.7449, 0.436], ["P", 0.1223, 0.3773, 0.4052], ["P", 0.3826, 0.1361, 0.414], ["P", 0.1446, 0.8659, 0.4081], ["P", 0.3793, 0.6257, 0.4057], ["P", 0.6396, 0.3755, 0.4157], ["P", 0.8668, 0.1346, 0.4101], ["P", 0.6216, 0.9041, 0.4052], ["P", 0.8763, 0.636, 0.4011], ["In", 0.996, 0.2487, 0.3626], ["In", 0.2609, 0.007, 0.365], ["In", 0.0106, 0.7601, 0.3603], ["In", 0.2521, 0.5001, 0.3616], ["In", 0.5078, 0.2597, 0.3665], ["In", 0.7577, 0.0111, 0.3604], ["In", 0.5013, 0.7577, 0.3619], ["In", 0.7453, 0.4944, 0.3629], ["P", 0.125, 0.125, 0.3167], ["P", 0.375, 0.375, 0.3167], ["P", 0.125, 0.625, 0.3167], ["P", 0.375, 0.875, 0.3167], ["P", 0.625, 0.125, 0.3167], ["P", 0.875, 0.375, 0.3167], ["P", 0.625, 0.625, 0.3167], ["P", 0.875, 0.875, 0.3167], ["In", 0.0, 0.0, 0.2715], ["In", 0.25, 0.25, 0.2715], ["In", 0.0, 0.5, 0.2715], ["In", 0.25, 0.75, 0.2715], ["In", 0.5, 0.0, 0.2715], ["In", 0.75, 0.25, 0.2715], ["In", 0.5, 0.5, 0.2715], ["In", 0.75, 0.75, 0.2715], ["P", 0.125, 0.375, 0.2262], ["P", 0.375, 0.125, 0.2262], ["P", 0.125, 0.875, 0.2262], ["P", 0.375, 0.625, 0.2262], ["P", 0.625, 0.375, 0.2262], ["P", 0.875, 0.125, 0.2262], ["P", 0.625, 0.875, 0.2262], ["P", 0.875, 0.625, 0.2262], ["In", 0.0, 0.25, 0.181], ["In", 0.25, 0.0, 0.181], ["In", 0.0, 0.75, 0.181], ["In", 0.25, 0.5, 0.181], ["In", 0.5, 0.25, 0.181], ["In", 0.75, 0.0, 0.181], ["In", 0.5, 0.75, 0.181], ["In", 0.75, 0.5, 0.181], ["P", 0.125, 0.125, 0.1357], ["P", 0.375, 0.375, 0.1357], ["P", 0.125, 0.625, 0.1357], ["P", 0.375, 0.875, 0.1357], ["P", 0.625, 0.125, 0.1357], ["P", 0.875, 0.375, 0.1357], ["P", 0.625, 0.625, 0.1357], ["P", 0.875, 0.875, 0.1357], ["In", 0.0093, 0.9892, 0.0915], ["In", 0.257, 0.2437, 0.0928], ["In", 0.0046, 0.4932, 0.0914], ["In", 0.2559, 0.7464, 0.0914], ["In", 0.5144, 0.9839, 0.0911], ["In", 0.7508, 0.2503, 0.0904], ["In", 0.5118, 0.4925, 0.0888], ["In", 0.7584, 0.7376, 0.0891], ["P", 0.136, 0.3677, 0.0484], ["P", 0.3799, 0.1095, 0.052], ["P", 0.128, 0.8607, 0.0444], ["P", 0.3929, 0.6316, 0.0456], ["P", 0.6328, 0.3672, 0.0397], ["P", 0.8839, 0.1192, 0.0504], ["P", 0.6319, 0.8564, 0.0409], ["P", 0.877, 0.6043, 0.0448], ["In", 0.0153, 0.2317, 0.0061], ["In", 0.2598, 0.9916, 0.0051], ["In", 0.0188, 0.7152, 0.002], ["In", 0.2522, 0.5103, 0.0109], ["In", 0.511, 0.2106, 0.0055], ["In", 0.7585, 0.0006, 0.0064], ["In", 0.4919, 0.757, 0.9901], ["In", 0.784, 0.4632, 0.9916], ["O", 0.819, 0.1245, 0.8813], ["Al", 0.5799, 0.4837, 0.563], ["O", 0.0855, 0.7839, 0.8664], ["O", 0.4107, 0.3061, 0.8812], ["O", 0.6187, 0.97, 0.6211], ["O", 0.3752, 0.094, 0.8483], ["O", 0.3816, 0.7167, 0.508], ["Al", 0.6093, 0.6487, 0.8846], ["O", 0.9599, 0.3421, 0.7712], ["Al", 0.748, 0.2543, 0.8802], ["Al", 0.1744, 0.9596, 0.5565], ["O", 0.5655, 0.2861, 0.7215], ["Al", 0.9911, 0.6832, 0.8439], ["Al", 0.7569, 0.6861, 0.5494], ["O", 0.8195, 0.3651, 0.9049], ["Al", 0.3451, 0.543, 0.6081], ["Al", 0.3175, 0.8288, 0.6271], ["O", 0.9251, 0.6225, 0.8871], ["Al", 0.4078, 0.6028, 0.7361], ["Al", 0.5041, 0.0094, 0.6547], ["O", 0.331, 0.2411, 0.6942], ["O", 0.5959, 0.6809, 0.4704], ["Al", 0.9115, 0.2901, 0.8209], ["Al", 0.6582, 0.2922, 0.7866], ["O", 0.8726, 0.5634, 0.7643], ["Al", 0.3768, 0.9316, 0.9222], ["O", 0.8186, 0.3464, 0.5376], ["O", 0.9382, 0.8986, 0.4932], ["O", 0.0908, 0.4214, 0.9131], ["O", 0.6292, 0.1017, 0.9848], ["O", 0.7032, 0.5578, 0.8563], ["Al", 0.5275, 0.7854, 0.687], ["O", 0.6057, 0.3366, 0.5679], ["O", 0.4133, 0.0294, 0.7015], ["O", 0.653, 0.4941, 0.6835], ["O", 0.2829, 0.0466, 0.9255], ["Al", 0.8811, 0.7263, 0.639], ["O", 0.1642, 0.2598, 0.523], ["O", 0.2262, 0.8039, 0.6709], ["O", 0.269, 0.7208, 0.8153], ["Al", 0.2056, 0.2352, 0.7369], ["O", 0.4999, 0.9211, 0.5012], ["O", 0.5245, 0.6584, 0.9361], ["O", 0.7866, 0.4277, 0.6162], ["Al", 0.1828, 0.5365, 0.9282], ["Al", 0.419, 0.1822, 0.8066], ["O", 0.6908, 0.7413, 0.7827], ["Al", 0.3137, 0.4022, 0.6958], ["Mg", 0.7282, 0.5736, 0.7952], ["O", 0.3171, 0.4904, 0.9501], ["Al", 0.5269, 0.7756, 0.5063], ["Al", 0.6846, 0.0602, 0.5851], ["O", 0.386, 0.8714, 0.5755], ["Al", 0.1696, 0.6927, 0.7743], ["Al", 0.9138, 0.0597, 0.9175], ["O", 0.3064, 0.6891, 0.5999], ["O", 0.4811, 0.111, 0.7657], ["Al", 0.5443, 0.2293, 0.5368], ["Al", 0.4706, 0.1665, 0.7137], ["Al", 0.5804, 0.4314, 0.7246], ["O", 0.2879, 0.5051, 0.6576], ["Al", 0.4405, 0.9666, 0.7519], ["Al", 0.1419, 0.1176, 0.9318], ["Al", 0.9594, 0.33, 0.9233], ["O", 0.2424, 0.6223, 0.8915], ["Al", 0.4191, 0.0164, 0.5701], ["O", 0.1513, 0.1218, 0.9859], ["O", 0.7312, 0.7537, 0.8983], ["O", 0.1892, 0.9072, 0.6065], ["Al", 0.23, 0.7462, 0.8657], ["Al", 0.8072, 0.4523, 0.6672], ["O", 0.4472, 0.8631, 0.6531], ["O", 0.9999, 0.8009, 0.6531], ["O", 0.1437, 0.0991, 0.7495], ["Al", 0.5766, 0.5934, 0.6544], ["O", 0.8744, 0.4383, 0.4727], ["O", 0.3034, 0.4709, 0.5657], ["Al", 0.2581, 0.3923, 0.7908], ["O", 0.6348, 0.7312, 0.6536], ["O", 0.3677, 0.4679, 0.8118], ["O", 0.8802, 0.6411, 0.5215], ["O", 0.9103, 0.1451, 0.506], ["Al", 0.7979, 0.8352, 0.8608], ["Al", 0.0612, 0.0982, 0.702], ["O", 0.5258, 0.2891, 0.8146], ["O", 0.988, 0.185, 0.9401], ["O", 0.0589, 0.0066, 0.9112], ["O", 0.9899, 0.2715, 0.8678], ["O", 0.1315, 0.5993, 0.9744], ["O", 0.8764, 0.7602, 0.8225], ["Al", 0.3436, 0.171, 0.8989], ["O", 0.062, 0.6573, 0.7156], ["O", 0.6202, 0.1919, 0.4912], ["O", 0.2191, 0.3933, 0.7384], ["O", 0.5913, 0.1179, 0.6809], ["O", 0.6548, 0.4371, 0.7706], ["O", 0.065, 0.61, 0.8042], ["O", 0.3986, 0.2697, 0.5353], ["O", 0.4769, 0.9084, 0.8078], ["O", 0.4843, 0.6467, 0.7775], ["Al", 0.548, 0.7772, 0.7888], ["Al", 0.0603, 0.1576, 0.5122], ["O", 0.9059, 0.1391, 0.8068], ["Al", 0.9006, 0.0062, 0.5294], ["Al", 0.3061, 0.7624, 0.5508], ["Mg", 0.4044, 0.6247, 0.8303], ["O", 0.3974, 0.0702, 0.6227], ["Al", 0.5142, 0.2952, 0.9219], ["O", 0.1024, 0.8275, 0.7634], ["Al", 0.9767, 0.486, 0.7916], ["Al", 0.8263, 0.0361, 0.8351], ["O", 0.5081, 0.5412, 0.6089], ["O", 0.1782, 0.8234, 0.5304], ["O", 0.2857, 0.0649, 0.5494], ["Al", 0.6908, 0.2117, 0.7021], ["Al", 0.2692, 0.2182, 0.5584], ["Al", 0.0179, 0.8055, 0.7149], ["O", 0.5456, 0.095, 0.5603], ["O", 0.1441, 0.3948, 0.8235], ["Al", 0.2809, 0.1467, 0.6459], ["O", 0.6235, 0.2151, 0.9024], ["O", 0.2009, 0.2223, 0.8966], ["Al", 0.8247, 0.5031, 0.8804], ["O", 0.7546, 0.2874, 0.8282], ["O", 0.9185, 0.1402, 0.7163], ["O", 0.2499, 0.2443, 0.6092], ["O", 0.3615, 0.868, 0.9709], ["O", 0.9278, 0.3689, 0.9762], ["O", 0.0493, 0.0371, 0.5474], ["O", 0.7217, 0.1785, 0.7556], ["O", 0.6251, 0.7587, 0.5478], ["O", 0.2662, 0.6308, 0.7395], ["O", 0.1645, 0.0642, 0.662], ["O", 0.7084, 0.5444, 0.5474], ["O", 0.3206, 0.8651, 0.8763], ["O", 0.8252, 0.9606, 0.78], ["Al", 0.9468, 0.3076, 0.7155], ["Al", 0.753, 0.3155, 0.5851], ["Al", 0.064, 0.9312, 0.8653], ["O", 0.4334, 0.4587, 0.7229], ["O", 0.1027, 0.6422, 0.4769], ["O", 0.902, 0.452, 0.8359], ["O", 0.5268, 0.8476, 0.7359], ["Al", 0.818, 0.8103, 0.7735], ["O", 0.9422, 0.451, 0.6969], ["Al", 0.1247, 0.33, 0.8702], ["Mg", 0.6469, 0.0594, 0.9269], ["Al", 0.1224, 0.9096, 0.6554], ["O", 0.7498, 0.1798, 0.6024], ["O", 0.1197, 0.1166, 0.4654], ["Al", 0.1591, 0.9654, 0.7727], ["Mg", 0.2019, 0.6429, 0.6836], ["O", 0.5176, 0.9607, 0.912], ["O", 0.4266, 0.2005, 0.9472], ["O", 0.1619, 0.9755, 0.8283], ["O", 0.8796, 0.7688, 0.7281], ["Mg", 0.6539, 0.8219, 0.6029], ["Mg", 0.0132, 0.7516, 0.5078], ["Al", 0.9236, 0.5971, 0.7154], ["O", 0.3335, 0.4103, 0.471], ["O", 0.4976, 0.4884, 0.5185], ["Al", 0.4549, 0.5231, 0.9308], ["O", 0.8073, 0.7475, 0.5949], ["O", 0.7768, 0.5583, 0.9383], ["O", 0.7802, 0.9792, 0.5567], ["Mg", 0.5556, 0.8978, 0.8603], ["Al", 0.366, 0.4172, 0.5227], ["O", 0.5432, 0.4159, 0.9483], ["O", 0.4877, 0.5243, 0.876], ["O", 0.9136, 0.9389, 0.8645], ["O", 0.0874, 0.2519, 0.7017], ["Al", 0.328, 0.9526, 0.8288], ["Al", 0.8419, 0.6875, 0.9278], ["Al", 0.8478, 0.0969, 0.7594], ["O", 0.805, 0.9993, 0.9459], ["O", 0.4686, 0.649, 0.6894], ["Al", 0.8321, 0.4893, 0.5211], ["O", 0.7959, 0.3099, 0.6919], ["O", 0.0423, 0.9478, 0.7023], ["O", 0.5375, 0.7348, 0.8485], ["O", 0.3051, 0.9517, 0.7738], ["O", 0.707, 0.9472, 0.8485], ["Al", 0.4619, 0.4014, 0.8445], ["O", 0.9158, 0.7755, 0.9586], ["O", 0.8457, 0.6114, 0.6682], ["O", 0.2985, 0.2465, 0.7843]]}, "structure_after_r2scan": {"lattice_angstrom": [[11.81, 0.0, 0.0], [0.0, 11.81, 0.0], [0.0, 0.0, 32.625]], "sites_fractional": [["In", 0.997, 0.9965, 0.4398], ["In", 0.2304, 0.2593, 0.4547], ["In", 0.0015, 0.5186, 0.444], ["In", 0.2415, 0.7203, 0.4558], ["In", 0.5279, 0.0438, 0.459], ["In", 0.777, 0.2653, 0.4752], ["In", 0.4951, 0.5107, 0.4522], ["In", 0.7257, 0.7462, 0.4393], ["P", 0.1157, 0.3777, 0.4044], ["P", 0.3757, 0.1371, 0.4132], ["P", 0.1396, 0.8678, 0.4077], ["P", 0.3734, 0.6278, 0.4048], ["P", 0.6348, 0.3769, 0.4157], ["P", 0.8601, 0.1362, 0.4089], ["P", 0.6221, 0.9033, 0.4055], ["P", 0.8704, 0.6385, 0.4009], ["In", 0.9932, 0.2461, 0.362], ["In", 0.2591, 0.0067, 0.3646], ["In", 0.0082, 0.7582, 0.3601], ["In", 0.2496, 0.4983, 0.3616], ["In", 0.5058, 0.258, 0.3664], ["In", 0.7565, 0.0091, 0.3598], ["In", 0.5017, 0.758, 0.3625], ["In", 0.7437, 0.4939, 0.363], ["P", 0.125, 0.125, 0.3167], ["P", 0.375, 0.375, 0.3167], ["P", 0.125, 0.625, 0.3167], ["P", 0.375, 0.875, 0.3167], ["P", 0.625, 0.125, 0.3167], ["P", 0.875, 0.375, 0.3167], ["P", 0.625, 0.625, 0.3167], ["P", 0.875, 0.875, 0.3167], ["In", 0.0, 0.0, 0.2715], ["In", 0.25, 0.25, 0.2715], ["In", 0.0, 0.5, 0.2715], ["In", 0.25, 0.75, 0.2715], ["In", 0.5, 0.0, 0.2715], ["In", 0.75, 0.25, 0.2715], ["In", 0.5, 0.5, 0.2715], ["In", 0.75, 0.75, 0.2715], ["P", 0.125, 0.375, 0.2262], ["P", 0.375, 0.125, 0.2262], ["P", 0.125, 0.875, 0.2262], ["P", 0.375, 0.625, 0.2262], ["P", 0.625, 0.375, 0.2262], ["P", 0.875, 0.125, 0.2262], ["P", 0.625, 0.875, 0.2262], ["P", 0.875, 0.625, 0.2262], ["In", 0.0, 0.25, 0.181], ["In", 0.25, 0.0, 0.181], ["In", 0.0, 0.75, 0.181], ["In", 0.25, 0.5, 0.181], ["In", 0.5, 0.25, 0.181], ["In", 0.75, 0.0, 0.181], ["In", 0.5, 0.75, 0.181], ["In", 0.75, 0.5, 0.181], ["P", 0.125, 0.125, 0.1357], ["P", 0.375, 0.375, 0.1357], ["P", 0.125, 0.625, 0.1357], ["P", 0.375, 0.875, 0.1357], ["P", 0.625, 0.125, 0.1357], ["P", 0.875, 0.375, 0.1357], ["P", 0.625, 0.625, 0.1357], ["P", 0.875, 0.875, 0.1357], ["In", 0.0069, 0.9912, 0.091], ["In", 0.254, 0.246, 0.0925], ["In", 0.0025, 0.4953, 0.0909], ["In", 0.2535, 0.7485, 0.0904], ["In", 0.5111, 0.9865, 0.0902], ["In", 0.7477, 0.2527, 0.09], ["In", 0.5092, 0.4948, 0.0884], ["In", 0.7547, 0.7406, 0.0887], ["P", 0.131, 0.3673, 0.0472], ["P", 0.3734, 0.1097, 0.0508], ["P", 0.1235, 0.8622, 0.0431], ["P", 0.3886, 0.6318, 0.044], ["P", 0.6272, 0.3679, 0.0387], ["P", 0.8776, 0.1188, 0.0498], ["P", 0.6252, 0.8566, 0.0396], ["P", 0.8721, 0.6058, 0.0443], ["In", 0.006, 0.2336, 0.0052], ["In", 0.2522, 0.9951, 0.003], ["In", 0.0116, 0.7172, 0.0008], ["In", 0.2454, 0.5111, 0.0095], ["In", 0.5016, 0.2134, 0.004], ["In", 0.748, 0.0044, 0.0054], ["In", 0.4836, 0.7582, 0.9883], ["In", 0.7775, 0.466, 0.9912], ["O", 0.8038, 0.1263, 0.8809], ["Al", 0.5637, 0.485, 0.5617], ["O", 0.0692, 0.7851, 0.864], ["O", 0.3935, 0.3054, 0.8796], ["O", 0.5962, 0.9718, 0.6175], ["O", 0.358, 0.0942, 0.8465], ["O", 0.367, 0.7162, 0.5065], ["Al", 0.5963, 0.6518, 0.8833], ["O", 0.9406, 0.3444, 0.7696], ["Al", 0.7336, 0.2566, 0.8802], ["Al", 0.1578, 0.9608, 0.5549], ["O", 0.544, 0.2874, 0.7164], ["Al", 0.974, 0.6849, 0.8418], ["Al", 0.7407, 0.6869, 0.5485], ["O", 0.8064, 0.3673, 0.9043], ["Al", 0.327, 0.5442, 0.6062], ["Al", 0.2978, 0.8302, 0.6255], ["O", 0.9103, 0.6241, 0.8851], ["Al", 0.3881, 0.604, 0.7346], ["Al", 0.4853, 0.0102, 0.6535], ["O", 0.3109, 0.2422, 0.6922], ["O", 0.585, 0.6793, 0.4681], ["Al", 0.8961, 0.2933, 0.8202], ["Al", 0.6425, 0.2953, 0.7873], ["O", 0.8517, 0.5658, 0.7625], ["Al", 0.3631, 0.9309, 0.9207], ["O", 0.7981, 0.3484, 0.5354], ["O", 0.9225, 0.8988, 0.4902], ["O", 0.0784, 0.4209, 0.9119], ["O", 0.6199, 0.1053, 0.9827], ["O", 0.6884, 0.5592, 0.8553], ["Al", 0.5069, 0.7861, 0.6853], ["O", 0.5859, 0.3374, 0.5658], ["O", 0.3934, 0.0305, 0.6999], ["O", 0.6331, 0.4955, 0.6825], ["O", 0.2684, 0.0453, 0.9247], ["Al", 0.8602, 0.7297, 0.6383], ["O", 0.1456, 0.2628, 0.5217], ["O", 0.2062, 0.8052, 0.6689], ["O", 0.2529, 0.7224, 0.8139], ["Al", 0.1849, 0.2365, 0.7356], ["O", 0.4859, 0.9151, 0.4962], ["O", 0.5126, 0.6589, 0.9336], ["O", 0.7641, 0.4279, 0.6148], ["Al", 0.17, 0.5366, 0.927], ["Al", 0.401, 0.1827, 0.8048], ["O", 0.6729, 0.7429, 0.7806], ["Al", 0.2939, 0.4032, 0.6942], ["Mg", 0.7076, 0.5753, 0.7936], ["O", 0.3052, 0.4911, 0.9482], ["Al", 0.5126, 0.772, 0.5037], ["Al", 0.6647, 0.0601, 0.5816], ["O", 0.3667, 0.8753, 0.5739], ["Al", 0.1532, 0.6945, 0.7736], ["Al", 0.8997, 0.0604, 0.9166], ["O", 0.2898, 0.6906, 0.598], ["O", 0.4634, 0.1116, 0.764], ["Al", 0.526, 0.2308, 0.5341], ["Al", 0.452, 0.1662, 0.712], ["Al", 0.5599, 0.4311, 0.7232], ["O", 0.2692, 0.5054, 0.6554], ["Al", 0.4224, 0.9675, 0.7503], ["Al", 0.1269, 0.1173, 0.9308], ["Al", 0.9467, 0.3307, 0.9222], ["O", 0.2266, 0.6228, 0.8897], ["Al", 0.3996, 0.0204, 0.5701], ["O", 0.14, 0.1231, 0.9846], ["O", 0.719, 0.7554, 0.8976], ["O", 0.17, 0.909, 0.6048], ["Al", 0.2135, 0.7469, 0.8644], ["Al", 0.7859, 0.4524, 0.6659], ["O", 0.4276, 0.8645, 0.6513], ["O", 0.9794, 0.8047, 0.6505], ["O", 0.1246, 0.1, 0.7479], ["Al", 0.5572, 0.594, 0.6532], ["O", 0.8648, 0.4394, 0.4717], ["O", 0.2866, 0.4733, 0.5632], ["Al", 0.2412, 0.3931, 0.7889], ["O", 0.6143, 0.7323, 0.6517], ["O", 0.3512, 0.4689, 0.8096], ["O", 0.863, 0.6441, 0.5195], ["O", 0.8952, 0.1463, 0.5033], ["Al", 0.7833, 0.8381, 0.86], ["Al", 0.041, 0.0994, 0.7006], ["O", 0.5078, 0.2896, 0.8129], ["O", 0.9742, 0.185, 0.9389], ["O", 0.0442, 0.0062, 0.9101], ["O", 0.9749, 0.2726, 0.8667], ["O", 0.1223, 0.5992, 0.9735], ["O", 0.8592, 0.763, 0.8209], ["Al", 0.3281, 0.1697, 0.8976], ["O", 0.0407, 0.6586, 0.7124], ["O", 0.6046, 0.1938, 0.4889], ["O", 0.1997, 0.3942, 0.7366], ["O", 0.5758, 0.1125, 0.6806], ["O", 0.6356, 0.4368, 0.7689], ["O", 0.0467, 0.6114, 0.8019], ["O", 0.3798, 0.2713, 0.5325], ["O", 0.4596, 0.9087, 0.8058], ["O", 0.4658, 0.6484, 0.7755], ["Al", 0.5307, 0.7784, 0.787], ["Al", 0.0448, 0.1587, 0.5104], ["O", 0.8865, 0.1426, 0.8055], ["Al", 0.8838, 0.0072, 0.5267], ["Al", 0.2912, 0.7641, 0.5489], ["Mg", 0.3888, 0.6256, 0.829], ["O", 0.3789, 0.0741, 0.6218], ["Al", 0.4975, 0.2952, 0.9202], ["O", 0.0854, 0.8279, 0.7617], ["Al", 0.9559, 0.4889, 0.7892], ["Al", 0.8096, 0.0393, 0.8343], ["O", 0.4899, 0.5417, 0.6073], ["O", 0.163, 0.8253, 0.5286], ["O", 0.2673, 0.068, 0.5481], ["Al", 0.671, 0.212, 0.701], ["Al", 0.2508, 0.2219, 0.5569], ["Al", 0.9994, 0.8066, 0.7136], ["O", 0.5251, 0.0953, 0.5568], ["O", 0.1298, 0.3932, 0.8222], ["Al", 0.2607, 0.1496, 0.6447], ["O", 0.6079, 0.2163, 0.901], ["O", 0.1853, 0.2202, 0.8951], ["Al", 0.8103, 0.5048, 0.8793], ["O", 0.7387, 0.2906, 0.8282], ["O", 0.8981, 0.1406, 0.715], ["O", 0.2326, 0.2472, 0.6077], ["O", 0.3521, 0.8676, 0.9693], ["O", 0.9187, 0.3698, 0.9751], ["O", 0.0323, 0.0367, 0.5448], ["O", 0.702, 0.1837, 0.755], ["O", 0.6083, 0.758, 0.5458], ["O", 0.2467, 0.633, 0.7377], ["O", 0.1433, 0.0668, 0.6598], ["O", 0.6925, 0.5455, 0.5457], ["O", 0.3042, 0.8658, 0.8748], ["O", 0.8059, 0.9632, 0.7786], ["Al", 0.9262, 0.3088, 0.714], ["Al", 0.7333, 0.3164, 0.5832], ["Al", 0.0483, 0.9322, 0.864], ["O", 0.4129, 0.4598, 0.7214], ["O", 0.0924, 0.6437, 0.4752], ["O", 0.8867, 0.4534, 0.8344], ["O", 0.5081, 0.8491, 0.7338], ["Al", 0.7996, 0.8127, 0.7721], ["O", 0.9203, 0.4523, 0.6954], ["Al", 0.1104, 0.3294, 0.8689], ["Mg", 0.6337, 0.0594, 0.9254], ["Al", 0.1022, 0.9116, 0.6536], ["O", 0.729, 0.1796, 0.599], ["O", 0.108, 0.1183, 0.464], ["Al", 0.1415, 0.9665, 0.7711], ["Mg", 0.1821, 0.6443, 0.6819], ["O", 0.5028, 0.9629, 0.9099], ["O", 0.4115, 0.2002, 0.9459], ["O", 0.1448, 0.9769, 0.8267], ["O", 0.8603, 0.7718, 0.7263], ["Mg", 0.6319, 0.8223, 0.601], ["Mg", 0.0017, 0.7531, 0.5061], ["Al", 0.9024, 0.5992, 0.7135], ["O", 0.3217, 0.4112, 0.4686], ["O", 0.4828, 0.4905, 0.517], ["Al", 0.4422, 0.524, 0.9289], ["O", 0.7882, 0.7498, 0.5938], ["O", 0.7668, 0.5605, 0.938], ["O", 0.7612, 0.9808, 0.5529], ["Mg", 0.5393, 0.8998, 0.8582], ["Al", 0.3508, 0.4205, 0.5206], ["O", 0.5286, 0.4155, 0.9465], ["O", 0.4714, 0.5238, 0.8739], ["O", 0.8985, 0.9417, 0.8626], ["O", 0.0668, 0.2533, 0.7002], ["Al", 0.3101, 0.9531, 0.8271], ["Al", 0.8315, 0.6891, 0.9269], ["Al", 0.8277, 0.0996, 0.7585], ["O", 0.7918, 0.9978, 0.9445], ["O", 0.4478, 0.6499, 0.6875], ["Al", 0.8159, 0.491, 0.5191], ["O", 0.7761, 0.3093, 0.6899], ["O", 0.0237, 0.9487, 0.7008], ["O", 0.5237, 0.7359, 0.8466], ["O", 0.2869, 0.9524, 0.7721], ["O", 0.6913, 0.9491, 0.8476], ["Al", 0.4432, 0.4015, 0.8429], ["O", 0.9105, 0.7762, 0.9563], ["O", 0.8249, 0.6131, 0.6663], ["O", 0.2814, 0.2472, 0.7818]]}, "definitions": "The barrier for holes is the channel's valence edge less the insulator's, and that for electrons is the insulator's conduction edge less the channel's. By our own rule, the glass's valence edge passes over one filled level for every 20 anions, which in oxides usually puts it 0.2 to 0.7 eV under the highest, and with nitrogen can put it further. Its conduction edge passes over up to as many empty levels that are spread over fewer than ten atoms.", "run_times": ["r²SCAN and HSE06 on the channel's crystal in our DFT code (8 atoms): 28 s on 16 vCPUs (AMD EPYC).", "melt, quench and vibrations of the glass with PET-MAD, 6 runs (125 atoms): 3,907 to 4,171 s each on 4 vCPUs (AMD EPYC).", "r²SCAN relaxation of the glass in our DFT code, 6 runs (125 atoms): 93 to 195 s each on 16 vCPUs (AMD EPYC).", "levels of the glass in our DFT code, once with HSE06 and twice with dielectric-dependent PBE0, 6 runs (125 atoms): 194 to 330 s each on 16 vCPUs (AMD EPYC).", "melt and quench of the insulator on the channel with PET-MAD, 10 runs (274 atoms): 1,284 to 1,619 s each on 16 vCPUs (AMD EPYC).", "r²SCAN relaxation of the stack in our DFT code, 10 runs (274 atoms): 150 to 341 s each on 16 vCPUs (AMD EPYC, Intel Xeon)."]}